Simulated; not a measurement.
{"formula": "LaAu3Zn", "space_group": "Pnma", "property": "plasma frequency and Fermi velocity", "method": {"name": "r²SCAN", "program": "The DFT code and BoltzTraP2 26.3.1", "known_error": "In our tests on 28 metals, its plasma frequencies missed the measured ones by 13% in the median and were mostly too high, most of all in the magnets Fe and FeSn, at 1.7 and 2.6 times the measured."}, "notes": ["The sums over the Fermi surface are at 300 K, without spin–orbit coupling. The plasma frequency is Drude's, unscreened. All electrons are taken to have one mean free path λ, which isn't calculated. Correlations that make electrons heavier are left out."], "caution": "Some of these results are doubtful; see the notes after them.", "values": {"plasma_frequency_eV": 3.68, "rms_fermi_velocity_1e5_m_per_s": 4.69, "resistivity_times_mean_free_path_1e-16_ohm_m2": 19.1, "lowest_plasma_frequency_eV": 3.38, "highest_plasma_frequency_eV": 4.0, "resistivity_times_mean_free_path_along_best_axis_1e-16_ohm_m2": 16.7, "resistivity_times_mean_free_path_along_worst_axis_1e-16_ohm_m2": 20.8}, "structure": {"cell": {"a": 9.04, "b": 5.022, "c": 9.221}, "sites": [["La", "4c", 0.2366, 0.25, 0.0038], ["Au", "4c", 0.081, 0.25, 0.3817], ["Au", "4c", 0.3823, 0.25, 0.664], ["Au", "4c", 0.398, 0.25, 0.3491], ["Zn", "4c", 0.0938, 0.25, 0.6612]], "relaxed_in": "r²SCAN", "starting_structure": "a calculated one from the Alexandria database"}, "ground_state": {"method": "r²SCAN", "program": "dft", "energy_above_hull_meV_per_atom": 55, "magnetic_order": "none"}, "notes_on_the_results": {"notes": ["The plasma frequency is 4.00 eV along a, 3.62 along c and 3.38 along b, with a root mean square of 3.68. On their own k-mesh, these sums have 0.49 states per eV and atom at the Fermi level.", "The resistivity times λ is 16.7 × 10⁻¹⁶ Ω m² along a, 20.3 along c and 20.8 along b, with a harmonic mean of 19.1.", "A check of the slopes at some points suggests that the interpolation makes the plasma frequency about 5% too low."]}, "run_times": {"this_property": ["r²SCAN single point with band energies, 43 runs (20 atoms, 108 k-points): from 30 s (bands at 99 k-points) to 4.5 min (bands at 320 k-points) on 16 vCPUs (Intel Xeon), summing to 90 min.", "BoltzTraP2, band interpolation and Boltzmann transport, 5 runs (20 atoms, 9 bands): from 3 s (45 irreducible k-points) to 18 s (1,533 irreducible k-points) on 4 vCPUs (AMD EPYC), summing to 38 s.", "BoltzTraP2, band interpolation and Boltzmann transport, 2 runs (20 atoms, 9 bands): 63 s (4,199 irreducible k-points) and 8.4 min (11,535 irreducible k-points) on 32 vCPUs.", "Together these used 29 vCPU-hours."]}}